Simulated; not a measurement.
{"formula": "Mg4ZrN4", "space_group": "P-1", "property": "quasiparticle band gap", "method": {"name": "G₀W₀ from r²SCAN, without phonons or spin–orbit coupling, but for the values that name the coupling", "program": "dft", "known_error": "In our tests on nine chalcogenides, nitrides and silicides of early transition metals, G₀W₀ from r²SCAN missed the measured gap by 0.15 eV on average, and was usually too wide."}, "notes": ["For the gap with spin–orbit coupling, each band edge is moved as the coupling moves it in r²SCAN.", "The DFT code gives the quasiparticle levels, and our own scripts extrapolate them in plane waves and k-points and interpolate them onto a denser mesh of k-points.", "Coordinates of k are in the reciprocal axes of the conventional cell."], "values": {"band_gap_eV": 2.65, "gap_type": "indirect", "valence_top_at": "zone-boundary point k = (0.5, 0, 0.5)", "conduction_bottom_at": "Γ", "least_direct_gap_eV": 2.82, "least_direct_gap_at": "Γ", "numerical_error_eV": 0.07, "quasiparticle_weight_at_valence_top": 0.75, "quasiparticle_weight_at_conduction_bottom": 0.81, "gap_between_the_same_states_in_r²SCAN_eV": 1.87, "gap_between_the_same_states_with_bare_exchange_eV": 8.6, "band_gap_with_spin_orbit_eV": 2.65, "least_direct_gap_with_spin_orbit_eV": 2.82}, "structure": {"cell": {"a": 5.596, "b": 5.639, "c": 8.385, "alpha": 70.53, "beta": 81.18, "gamma": 67.37}, "sites": [["Mg", "2i", 0.2175, 0.3341, 0.2824], ["Mg", "2i", 0.2402, 0.5535, 0.9287], ["Mg", "2i", 0.2445, 0.9963, 0.0808], ["Mg", "2i", 0.2572, 0.7359, 0.5003], ["Zr", "2i", 0.2306, 0.1092, 0.7172], ["N", "2i", 0.0056, 0.0846, 0.3043], ["N", "2i", 0.0219, 0.3168, 0.8826], ["N", "2i", 0.3465, 0.3388, 0.4947], ["N", "2i", 0.4952, 0.8009, 0.8993]], "relaxed_in": "r²SCAN", "starting_structure": "a calculated one from the Materials Project"}, "ground_state": {"method": "r²SCAN", "program": "dft", "energy_above_hull_meV_per_atom": 115, "band_gap_eV": 1.86, "magnetic_order": "none"}, "notes_on_the_results": {"notes": ["On 32 k-points, with the screening and the empty bands cut off at 100 eV, G₀W₀'s gap is an unconverged 2.26 eV. Extrapolating the mesh, from 12 and 32 points, changes that by 0.00 eV. Extrapolating the basis, by runs with harder PAW files and cutoffs of up to 260 eV on a coarser mesh, and by a remainder that is fitted to higher cutoffs in small cells, changes it by +0.39 eV. The numerical error is about ±0.07 eV, mostly from the basis.", "Spin–orbit coupling changes r²SCAN's gap by under 0.02 eV."]}, "run_times": {"this_property": ["G₀W₀@r²SCAN quasiparticle energies with their ground state, 4 runs (18 atoms): from 10 s (4 k-points, 595 bands, 100 eV screening cutoff) to 31 s (4 k-points, 1,180 bands, 165 eV screening cutoff) on 4 vCPUs (AMD EPYC), summing to 76 s.", "G₀W₀@r²SCAN quasiparticle energies with their ground state, 2 runs (18 atoms): 28 s (32 k-points, 595 bands, 100 eV screening cutoff) and 51 s (4 k-points, 2,263 bands, 260 eV screening cutoff) on 16 vCPUs (AMD EPYC).", "r²SCAN single point with band energies, 2 runs (18 atoms, 48 k-points): 10 s (bands at 2 k-points) and 13 s (bands at 16 k-points) on 4 vCPUs (Intel Xeon 6975P-C).", "r²SCAN+SOC single point with band energies (18 atoms, 48 k-points, with a search for the band edges over many further k-points): 18 s on 16 vCPUs (AMD EPYC).", "Together these used 32 vCPU-minutes."]}}